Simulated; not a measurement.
{"formula": "Y2NCl3", "space_group": "Pbcn", "property": "electronic permittivity and Born charges", "method": {"name": "HSE06 perturbation theory, with the ions held, on the structure from r²SCAN", "program": "dft", "known_error": "In our tests of HSE06 on 19 crystals without moments, the electronic permittivity was typically 2% from the measured one, and at worst 35% too low."}, "notes": ["The indices and the reflectance, at normal incidence, hold well below the gap and above the vibrations, and the polarisability is by Clausius and Mossotti's relation. A single permittivity is a mean over directions, and the single index and the reflectance follow from the mean electronic permittivity. The principal indices are listed lowest first, and the birefringence is their spread.", "Tensors have x along a and y in the plane of a and b, and a Born tensor is that of the atom at its site's listed position, with a row for each direction of the field. An element's sites are numbered in the structure's order.", "The structure's stability wasn't tested in HSE06.", "The remaining notes are on the crystal's structure and ground state.", "The gap of a halide in r²SCAN is typically 25 to 35% too narrow, by our tests."], "values": {"electronic_permittivity": 3.86, "refractive_index": 1.97, "principal_refractive_indices": [1.936, 1.938, 2.021], "birefringence": 0.085, "reflectance_below_the_gap": 0.106, "electronic_polarisability_Å3_per_formula_unit": 15.3, "electronic_permittivity_tensor": [[3.76, 0, 0], [0, 3.75, 0], [0, 0, 4.09]], "born_charges_e": [{"site": "Y", "mean": 3.63, "tensor": [[3.5, 0.4, -0.05], [0.31, 3.46, 0.15], [-0.04, 0.02, 3.95]]}, {"site": "N", "mean": -3.25, "tensor": [[-2.82, 0, -0.03], [0, -2.65, 0], [-0.13, 0, -4.28]]}, {"site": "Cl1", "mean": -1.32, "tensor": [[-0.78, 0, 0.04], [0, -1.92, 0], [0.07, 0, -1.25]]}, {"site": "Cl2", "mean": -1.35, "tensor": [[-1.69, -0.54, -0.3], [-0.67, -1.17, 0.01], [-0.33, 0.09, -1.18]]}]}, "structure": {"cell": {"a": 12.832, "b": 6.686, "c": 6.115}, "sites": [["Y", "8d", 0.0915, 0.1706, 0.0086], ["N", "4c", 0, 0.9869, 0.25], ["Cl", "4c", 0, 0.4922, 0.25], ["Cl", "8d", 0.2236, 0.1345, 0.3865]], "relaxed_in": "r²SCAN", "starting_structure": "a calculated one from the Materials Cloud three-dimensional crystals database, as copied in the data set Massive Atomic Diversity"}, "ground_state": {"method": "r²SCAN", "program": "dft", "energy_above_hull_meV_per_atom": 0, "magnetic_order": "none"}, "run_times": {"this_property": ["HSE06 single point (24 atoms, 8 k-points): 42 s on 16 vCPUs (Intel Xeon).", "HSE06 DFPT permittivity and Born charges with their ground state (24 atoms, 8 k-points, further k-points of its own for the field's response): 98 s on 32 vCPUs (Intel Xeon).", "Together these used 63 vCPU-minutes."]}}